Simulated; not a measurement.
{"formula": "HfO2", "space_group": "P4_2/nmc", "property": "point defect", "of": {"defect": "Sc on Hf's site"}, "method": {"name": "HSE06 supercell at one k-point, with the atoms relaxed from where r²SCAN left them after a search in PBEsol, and corrected for its size, with r²SCAN's changes of energy in a larger supercell of 144 atoms", "program": "VASP 6.6.1, with our DFT code for the band gap and the permittivities, and pydefect 0.10.1 for the correction", "known_error": "Only two deep acceptors' levels were checked, which were 0.06 and 0.13 eV deeper than measured; those tests had no larger supercell and no relaxation in the hybrid."}, "notes": ["Charges from +1 to −1 were calculated, in a supercell of 60 atoms whose images lie 9.5 Å apart. There, at one mean-value k-point, away from Γ, VASP relaxed eleven defect structures with PBEsol, and then, with r²SCAN, the best at each charge that the defect held. A relaxation stops, often at its first step in the second functional, once it is predicted to gain under 4 meV more in the first or 8 meV in the second, and that gain is counted. One that runs out of steps may have up to 50 meV left. The size correction (after Kumagai and Oba) uses a static permittivity of 17 to 174 by axis.", "Where Sc has a partly filled d or f shell, its levels are less sure, since its starting structures and spins are r²SCAN's, and a hybrid too can misplace such a shell.", "This Sc has no valence electron left to give once the defect's charge is −1, so at +1 the further holes are on the host's atoms, some of which may have formed a new bond. Only the nearest neighbours are listed, so longer bonds may be left out.", "The remaining notes are on the crystal's structure and ground state.", "The gap in r²SCAN is typically 20 to 30% too narrow, by our tests."], "caution": "Some of these results are doubtful; see the notes after them.", "structure": {"origin_choice": 2, "cell": {"a": 3.577, "c": 5.203}, "sites": [["Hf", "2a", 0.75, 0.25, 0.75], ["O", "4d", 0.25, 0.25, 0.0539]], "relaxed_in": "r²SCAN", "starting_structure": "a calculated one from the Materials Project"}, "values": {"host_band_gap_eV": 6.37, "stable_charges": [1, -1], "transition_levels": [{"charges": "+1/-1", "above_valence_band_eV": 1.48, "below_conduction_band_eV": 4.89}]}, "ground_state": {"method": "r²SCAN", "program": "our DFT code", "energy_above_hull_meV_per_atom": 48, "magnetic_order": "none"}, "notes_on_the_results": {"notes": ["VASP then relaxed the perfect cell and four of the defect's structures in HSE06, on the same lattice. The perfect cell's atoms hardly moved. The valence-band top is the perfect cell's highest level, moved by r²SCAN's step from its k-point to the true top, and the gap of 6.4 eV is HSE06's by our DFT code. These values leave out spin–orbit coupling, which hardly changes the ground state's gap.", "With r²SCAN, VASP also relaxed the states that are stable or nearly so in a larger supercell, of 144 atoms whose images lie 12.6 Å apart, and corrected them likewise. That changed their energies by −0.13 eV at +1, −0.15 eV at 0 and +0.02 eV at −1. HSE06 wasn't run in that cell, and its energies at those charges are given the same changes.", "As the Fermi level rises through the gap, the defect's charge goes from +1 to −1. (+1/−1) lies 1.48 eV above the valence-band top and 4.89 eV below the conduction-band bottom. It takes more than one electron at once (negative U), and there the charge 0 lies 0.69 eV higher.", "Counting from the valence-band top, the study from r²SCAN's energies, in the same gap, has (+1/−1) at 1.30 eV.", "At a charge of −1, it has 8 O at 2.08 to 2.46 Å, where Hf had 8 O at 2.06 to 2.39 Å. At a charge of +1, it has 7 O at 2.01 to 2.38 Å, where Hf had 8 O at 2.06 to 2.39 Å (of which 1 O is now 2.67 Å away), and lies 0.3 Å off the site, and one O atom has moved 1.2 Å off its site.", "The defect's own relaxation in HSE06 gained 0.03 eV at +1, 0.04 eV at 0 and 0.00 eV at −1.", "HSE06 often makes so wide a gap too narrow, by a few tenths of an eV or, in the widest, by over 2 eV, so levels may lie further from one edge or both than is given, and one just inside the true gap may be missed.", "The remaining notes are on the crystal's structure and ground state.", "The crystal lies 48 meV per atom above another structure of this formula, a measured one (COD 1528988) in space group P2_1/c."]}, "run_times": {"this_property": ["Our DFT code, r²SCAN single point (6 atoms, 150 k-points): 5 s on 4 vCPUs (AMD EPYC).", "Our DFT code, HSE06 single point with band energies (6 atoms, 72 k-points, bands at 3 k-points): 16 s on 16 vCPUs (AMD EPYC).", "Our DFT code, r²SCAN single point with band energies (6 atoms, 256 k-points, bands at 4 k-points): 7 s on 4 vCPUs (AMD EPYC).", "Our DFT code, r²SCAN DFPT Γ-point phonons, permittivity and Born charges with their ground state (6 atoms, 150 k-points, further k-points of its own for the field's response): 28 s on 4 vCPUs (AMD EPYC).", "pydefect, finite-size charge corrections, 20 runs: 2 to 5 s each on 4 vCPUs, summing to 54 s.", "Its runs, timed or not, include those on the perfect crystal, and the semilocal search for the defect's structures."]}}